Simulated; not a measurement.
{"formula": "Cu2ZnIn2S5", "space_group": "Cm", "property": "band gap", "method": {"name": "HSE06, without phonons or spin–orbit coupling, but for the values that name the coupling", "program": "dft", "known_error": "In our tests on 80 compounds of Cu or Ag, HSE06 missed the measured gap by 0.35 eV on average, and was usually too narrow."}, "notes": ["Coordinates of k are in the reciprocal axes of the conventional cell."], "structure": {"cell": {"a": 20.263, "b": 3.91, "c": 5.477, "beta": 105.68}, "sites": [["Cu", "2a", 0, 0, 0], ["Cu", "2a", 0.1998, 0, 0.2017], ["Zn", "2a", 0.4062, 0, 0.4154], ["In", "2a", 0.5965, 0, 0.6031], ["In", "2a", 0.8025, 0, 0.8183], ["S", "2a", 0.1005, 0, 0.3269], ["S", "2a", 0.3004, 0, 0.5311], ["S", "2a", 0.4963, 0, 0.7749], ["S", "2a", 0.7001, 0, 0.98], ["S", "2a", 0.9073, 0, 0.1755]], "relaxed_in": "r²SCAN", "starting_structure": "a calculated one from the Materials Project"}, "values": {"band_gap_eV": 1.16, "gap_type": "direct", "valence_top_at": "Γ", "conduction_bottom_at": "Γ", "least_direct_gap_eV": 1.16, "band_gap_with_spin_orbit_eV": 1.15}, "ground_state": {"method": "r²SCAN", "program": "dft", "energy_above_hull_meV_per_atom": 12, "band_gap_eV": 0.32, "magnetic_order": "none"}, "notes_on_the_results": {"notes": ["The valence bands are as high at the zone-boundary point k = (1, 0, 0), to within 0.01 eV.", "The gap with spin–orbit coupling is HSE06's, less the 0.01 eV that the coupling takes from the gap in r²SCAN on this structure."]}, "run_times": {"this_property": ["HSE06 single point (10 atoms, 100 k-points): 23 s on 16 vCPUs (AMD EPYC).", "r²SCAN+SOC single point with band energies (10 atoms, 80 k-points, with a search for the band edges over many further k-points): 31 s on 16 vCPUs (AMD EPYC).", "Together these used 14 vCPU-minutes.", "Of these, the runs added for a study of the band edges with spin–orbit coupling (methods run: r²SCAN+SOC) used 8.3 vCPU-minutes.", "A calculation may also rest on runs that weren't added for it."]}}